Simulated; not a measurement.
{"formula": "K3AuS13", "space_group": "P2/c", "property": "electric field gradients and quadrupole couplings", "method": {"name": "r²SCAN+rVV10", "program": "dft", "known_error": "These runs use's own PAW data, which differ from the ground state's."}, "notes": ["The gradients are for atoms at rest. Vzz is the tensor's principal value of largest size. A coupling is the size of eQVzz/h, for the isotope's tabulated quadrupole moment Q (Stone, IAEA, INDC(NDS)-0833, 2021). A site's number counts its element's sites in the structure's order.", "Spin–orbit coupling is left out, which can move the gradients at and beside Au. In our tests it moved some heavy elements' by next to nothing, and Bi's in Bi₂Se₃ by over half."], "caution": "Some of these results are doubtful; see the notes after them.", "values": {"sites": {"K1": {"Vzz_1e21_V_per_m2": 2.37, "asymmetry": 0.11, "isotope": "39K", "quadrupole_coupling_size_MHz": 3.45, "highest_NQR_line_MHz": 1.73}, "K2": {"Vzz_1e21_V_per_m2": -1.23, "asymmetry": 0.92, "isotope": "39K", "quadrupole_coupling_size_MHz": 1.79, "highest_NQR_line_MHz": 1.01}, "Au": {"Vzz_1e21_V_per_m2": 19.1, "asymmetry": 0.07, "Vzz_axis": "at 88° to its shortest bond (to S)", "isotope": "197Au", "quadrupole_coupling_size_MHz": 253, "highest_NQR_line_MHz": 127}, "S1": {"Vzz_1e21_V_per_m2": -22.6, "asymmetry": 0.71, "isotope": "33S", "quadrupole_coupling_size_MHz": 38.0, "highest_NQR_line_MHz": 20.5}, "S2": {"Vzz_1e21_V_per_m2": -25.8, "asymmetry": 0.62, "isotope": "33S", "quadrupole_coupling_size_MHz": 43.3, "highest_NQR_line_MHz": 23.0}, "S3": {"Vzz_1e21_V_per_m2": 28.1, "asymmetry": 0.2, "isotope": "33S", "quadrupole_coupling_size_MHz": 47.2, "highest_NQR_line_MHz": 23.7}, "S4": {"Vzz_1e21_V_per_m2": -25.9, "asymmetry": 0.54, "isotope": "33S", "quadrupole_coupling_size_MHz": 43.4, "highest_NQR_line_MHz": 22.7}, "S5": {"Vzz_1e21_V_per_m2": -24.5, "asymmetry": 0.61, "isotope": "33S", "quadrupole_coupling_size_MHz": 41.0, "highest_NQR_line_MHz": 21.8}, "S6": {"Vzz_1e21_V_per_m2": -21.7, "asymmetry": 0.99, "isotope": "33S", "quadrupole_coupling_size_MHz": 36.4, "highest_NQR_line_MHz": 21.0}, "S7": {"Vzz_1e21_V_per_m2": -21.7, "asymmetry": 0.91, "isotope": "33S", "quadrupole_coupling_size_MHz": 36.4, "highest_NQR_line_MHz": 20.6}}}, "structure": {"cell": {"a": 14.253, "b": 4.684, "c": 12.843, "beta": 93.72}, "sites": [["K", "2e", 0, 0.3114, 0.25], ["K", "4g", 0.2872, 0.278, 0.1755], ["Au", "2b", 0.5, 0.5, 0], ["S", "2f", 0.5, 0.8821, 0.25], ["S", "4g", 0.0812, 0.1899, 0.5818], ["S", "4g", 0.1489, 0.2113, 0.7281], ["S", "4g", 0.1536, 0.4174, 0.4752], ["S", "4g", 0.2653, 0.1583, 0.4318], ["S", "4g", 0.3732, 0.2047, 0.5435], ["S", "4g", 0.4187, 0.3667, 0.8389]], "relaxed_in": "r²SCAN+rVV10", "starting_structure": "a guess, made by putting other elements into another crystal's structure, and relaxing or resizing it with learned potentials"}, "ground_state": {"method": "r²SCAN+rVV10", "program": "dft", "energy_above_hull_meV_per_atom": 0, "magnetic_order": "none"}, "notes_on_the_results": {"notes": ["Among the atoms of Au, Vzz lies along 2 different directions.", "By Löwdin's projections in the DFT code, Au's d orbitals hold 9.43 electrons, and dxy + dx²−y² − (dxz + dyz)/2 − dz² is −0.41, with z along the axis of Vzz. These counts move charge from anions to cations, so they compare only between sites with like neighbours, and to about 0.03 electron. A positive imbalance makes Vzz more positive, but uneven p orbitals, which aren't counted, often outweigh it.", "The gradient at Au is less sure than the known error says. Those of linear gold(I) were 11 to 38% too small, and those of square-planar gold(III) up to 1.9 mm/s off, most of all where the measured one is near zero.", "Where the asymmetry is near 1, Vzz's sign and axis say little.", "The remaining notes are on the crystal's structure and ground state.", "At its size, the gap in r²SCAN+rVV10 is typically 20 to 40% too narrow, by our tests, and can be under half the real one."]}, "run_times": {"this_property": ["r²SCAN+rVV10 single point with electric field gradients (34 atoms, 48 k-points): 28 s on 4 vCPUs (Intel Xeon).", "r²SCAN+rVV10 single point (34 atoms, 48 k-points): 72 s on 16 vCPUs (Intel Xeon).", "Together these used 21 vCPU-minutes."]}}